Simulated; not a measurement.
{"formula": "PdCu6Zn2", "space_group": "Immm", "property": "electric field gradients and quadrupole couplings", "method": {"name": "r²SCAN", "program": "our DFT code", "known_error": "In our tests on 74 crystals, 83 quadrupole couplings of various elements lay typically 10% from the measured ones, and within 25% four times in five, though small ones can be far off."}, "notes": ["The gradients are for atoms at rest. Vzz is the tensor's principal value of largest size. A coupling is the size of eQVzz/h, for the isotope's tabulated quadrupole moment Q (Stone, IAEA, INDC(NDS)-0833, 2021). A site's number counts its element's sites in the structure's order.", "The gradient at Pd is what is left of large parts that cancel. In our repeats of gradients over 0.3 × 10²¹ V/m² that passed our other checks, our DFT code's and VASP's sizes differed by over a quarter at 3 of 36 sites of Pd and 12 of 55 of Pt."], "caution": "Some of these results are doubtful; see the notes after them.", "values": {"sites": {"Pd": {"Vzz_1e21_V_per_m2": -3.19, "asymmetry": 0.7, "isotope": "105Pd", "quadrupole_coupling_size_MHz": 50.9, "highest_NQR_line_MHz": 14.2}, "Cu1": {"Vzz_1e21_V_per_m2": -1.6, "asymmetry": 0.74, "Vzz_axis": "along b (along its bonds to Cu and Pd)", "isotope": "63Cu", "quadrupole_coupling_size_MHz": 8.52, "highest_NQR_line_MHz": 4.63}, "Cu2": {"Vzz_1e21_V_per_m2": 2.12, "asymmetry": 0.65, "Vzz_axis": "at 90° to its shortest bond (to Cu)", "isotope": "63Cu", "quadrupole_coupling_size_MHz": 11.3, "highest_NQR_line_MHz": 6.04}, "Zn": {"Vzz_1e21_V_per_m2": 1.09, "asymmetry": 0.86, "isotope": "67Zn", "quadrupole_coupling_size_MHz": 3.21, "highest_NQR_line_MHz": 0.868}}}, "structure": {"cell": {"a": 2.658, "b": 7.827, "c": 10.646}, "sites": [["Pd", "2a", 0, 0, 0], ["Cu", "4g", 0, 0.3341, 0], ["Cu", "8l", 0, 0.3295, 0.3312], ["Zn", "4i", 0, 0, 0.3331]], "relaxed_in": "r²SCAN", "starting_structure": "a calculated one from the Alexandria database"}, "ground_state": {"method": "r²SCAN", "program": "our DFT code", "energy_above_hull_meV_per_atom": 77, "magnetic_order": "none"}, "notes_on_the_results": {"notes": ["By Löwdin's projections, Cu1's d orbitals hold 9.81 electrons, and dxy + dx²−y² − (dxz + dyz)/2 − dz² is 0.00, with z along the axis of Vzz; Cu2's d orbitals hold 9.81 electrons, and dxy + dx²−y² − (dxz + dyz)/2 − dz² is 0.00, with z along the axis of Vzz. These counts move charge from anions to cations, so they compare only between sites with like neighbours, and to about 0.03 electron. A positive imbalance makes Vzz more positive, but uneven p orbitals, which aren't counted, often outweigh it.", "At Pd and Zn, a coarser mesh of k-points may change the gradient by up to a quarter, or by 0.04 × 10²¹ V/m² where it is small.", "Where the asymmetry is near 1, Vzz's sign and axis say little."]}, "run_times": {"this_property": ["Our DFT code, r²SCAN single point with electric field gradients, 2 runs (9 atoms): 22 s (1,728 k-points) and 59 s (3,993 k-points) on 16 vCPUs (Intel Xeon).", "Our DFT code, r²SCAN single point (9 atoms, 900 k-points): 78 s on 4 vCPUs (Intel Xeon).", "Together these used 27 vCPU-minutes."]}}